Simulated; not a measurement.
{"formula": "LiEuB3S6", "space_group": "Cc", "property": "band gap", "method": {"name": "HSE06, without phonons or spin–orbit coupling", "program": "our DFT code", "known_error": "In our tests on three rock-salt chalcogenides of divalent europium, HSE06's gap was 1 to 1.5 eV narrower than the measured one, and we have no test on its other compounds."}, "notes": ["The least direct gap is taken within one spin.", "With divalent europium this gap depends on the code: VASP's is usually about 0.3 eV narrower than our DFT code's.", "HSE06's band edges were sought on its k-mesh, at points where the ground state's bands lie at or near their edges, and where its own levels pointed to a narrower gap. So a place that symmetry doesn't fix is usually taken from those bands, and is only rough.", "HSE06 with spin–orbit coupling isn't set up here for magnets.", "Coordinates of k are in the reciprocal axes of the conventional cell.", "The remaining notes are on the crystal's structure and ground state.", "r²SCAN can make the volume of a compound of divalent Eu 5% too small.", "r²SCAN puts europium's filled 4f states too high, so the real gap may be much wider than r²SCAN's.", "r²SCAN can choose the wrong magnetic order, or give one to a crystal that really has none."], "caution": "The crystal's structure or ground state is in some doubt; see the notes after the results.", "structure": {"cell": {"a": 14.939, "b": 8.684, "c": 7.826, "beta": 116.69}, "sites": [["Li", "4a", 0, 0.1089, 0], ["Eu", "4a", 0.1634, 0.3812, 0.4642], ["B", "4a", 0.2013, 0.0385, 0.8931], ["B", "4a", 0.3257, 0.3228, 0.906], ["B", "4a", 0.4241, 0.0099, 0.0001], ["S", "4a", 0.0322, 0.3958, 0.0433], ["S", "4a", 0.0883, 0.0524, 0.3598], ["S", "4a", 0.203, 0.247, 0.8601], ["S", "4a", 0.3079, 0.0886, 0.4542], ["S", "4a", 0.3216, 0.4794, 0.3413], ["S", "4a", 0.4425, 0.2165, 1.001]], "relaxed_in": "r²SCAN", "starting_structure": "a guess, made by putting other elements into another crystal's structure, and relaxing or resizing it with learned potentials"}, "values": {"band_gap_eV": 2.52, "gap_type": "indirect, but nearly direct", "valence_top_at": "Γ", "conduction_bottom_at": "near k = (0.49, 0.33, −0.18)", "least_direct_gap_eV": 2.53, "least_direct_gap_at": "near k = (0.51, 0.33, −0.14)", "band_gap_with_spin_orbit_eV": null}, "ground_state": {"method": "r²SCAN", "program": "our DFT code", "energy_above_hull_meV_per_atom": 0, "band_gap_eV": 0.77, "magnetic_order": "ferromagnetic", "kind_of_order_is_decided_in_this_method": false}, "notes_on_the_results": {"notes": ["Both edges belong to the majority spin.", "The remaining notes are on the crystal's structure and ground state.", "The magnetic order is undecided, since the lowest states are too close to rank with confidence."]}, "run_times": {"this_property": ["Our DFT code, HSE06 single point with band energies (22 atoms, 3×3×3 k-mesh, bands at 7 k-points, spin-polarised): 1.8 min on 16 vCPUs (Intel Xeon)."]}}